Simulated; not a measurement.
{"material": "amorphous Zr₀.₉Zn₀.₁O₁.₃₈N₀.₃₅ on Si", "family": "amorphous insulators on silicon, germanium and other cubic channels", "design": {"channel": "Si", "host": "Zr", "guest": "Zn", "share": 0.1, "nitrogen": 0.2}, "what": "band alignment of amorphous Zr₀.₉Zn₀.₁O₁.₃₈N₀.₃₅ and Si(001), as the mean of 10 stacks", "method": "A stack is periodic, with two abrupt interfaces on Si(001), and has no native oxide, interlayer, hydrogen or fixed charge. The insulator has just enough extra anions to take the electrons of the faces' cut bonds. The insulator was melted and quenched between the faces by the learned potential PET-MAD, with every mass set to 25 u, under restraints that keep the channel whole, its back bonds free of anions, the anions apart and the film unpolarised. Then r²SCAN relaxed it for up to about eight steps at one k-point, with the channel's inner planes held, and lined up the two sides by the potentials at their atoms. The insulator's edges are medians over 6 cells of the glass alone, which PET-MAD quenched and r²SCAN relaxed. They are from PBE0 with 1/ε∞ of exact exchange, in one snapshot of PET-MAD's zero-point and 300 K vibrations. The channel's edges are HSE06's at r²SCAN's lattice, with the valence edge raised as spin–orbit coupling raises r²SCAN's. The code is our DFT code, but for the channel's lattice and spin–orbit shift and the glass's ε∞, which are VASP's. The optical permittivity is from r²SCAN in VASP.", "check_against_measurements": {"summary": "This method failed its check, against internal photoemission from one group on 12 channels and photoemission from seven groups on silicon. Between channels, a change in the insulator's conduction edge over the channel's valence edge was 0.68 eV off (root mean square), where 0.5 was allowed and predicting no change gives 0.70. A change of insulator was 0.69 eV off for electrons, against 0.64, and 0.87 for holes, against 0.92. Without silica, both were about twice as far off as predicting no change. Against internal photoemission, the conduction edges of insulators other than silica lay 0.5 eV too low on silicon, on average, and 0.5 eV too high on germanium. Barriers for holes were 0.7 eV too high on average, and Al₂O₃'s and HfO₂'s on silicon 0.9 to 2.3 eV too high. Nine of the alloy channels weren't compared, SiGe among them. The channel's gap, which the barrier for electrons subtracts, is unchecked, as are the density, the permittivity and the bonds.", "properties": {}}, "caveats": ["The potential feels no long-range field, and it sets where the ions near the interface end up, and so the interface's dipole. Melting eight pairs again in r²SCAN moved their mean barriers by up to 0.7 eV, and the standard errors leave that out.", "A stack has a gap if r²SCAN gives it over 0.3 eV at its one k-point. The others are averaged in, and the mean is unsound if they are the majority.", "By our own rule, a cell is partly crystallised if its cations' strongest Bragg peak is over half a perfect crystal's. Glassy ones have 0.15 to 0.4 of it, and some lie between.", "The hybrid's gaps of these glasses can miss those of real films by about 2 eV either way. Silica's is 9.9 eV against a measured 8.9 (Afanas'ev and Stesmans, 2000)."], "why_null": "On silicon, melts by this potential put the conduction edges of Al₂O₃, AlN and ZrO₂ 0.9 to 1.7 eV below those from internal photoemission, so such melts' barriers are left null where the cations are mostly Al or mostly Zr.", "against_photoemission": "This very pair wasn't compared. In the check's ZrO₂ on Si, the insulator's conduction edge over the channel's valence edge is 0.57 eV below the median of 3 series of measurements (whose values span 1.0 eV), and the barrier for holes is 0.30 eV above the median of 3 series of measurements (whose values span 0.6 eV). Nitrogen moves the valence edge, and this design may miss by another amount.", "percent_of_stacks_with_a_gap": 100.0, "channel_gap_ev": 1.117, "values": {"electron_barrier_ev": null, "hole_barrier_ev": null, "insulator_gap_ev": 4.169, "density_g_cm3": 5.403, "optical_permittivity": 5.216}, "standard_errors_of_sampling": {"electron_barrier_ev": null, "hole_barrier_ev": null, "insulator_gap_ev": 0.08, "density_g_cm3": 0.057, "optical_permittivity": 0.048}, "standard_deviation_between_stacks_ev": 0.219, "with_the_glass_edges_from": {"r2scan": {"electron_barrier_ev": null, "hole_barrier_ev": null}, "hse06": {"electron_barrier_ev": null, "hole_barrier_ev": null}, "dielectric_dependent_pbe0_at_rest": {"electron_barrier_ev": null, "hole_barrier_ev": null}}, "partly_crystallised_but_counted_with_the_rest": {"stacks": "0 of 10", "cells_of_the_glass": "0 of 6"}, "definitions": "The barrier for holes is the channel's valence edge less the insulator's, and that for electrons is the insulator's conduction edge less the channel's. By our own rule, the glass's valence edge passes over one filled level for every 20 anions, which in oxides usually puts it 0.2 to 0.7 eV under the highest, and with nitrogen can put it further. Its conduction edge passes over up to as many empty levels that are spread over fewer than ten atoms.", "run_times": ["r²SCAN and HSE06 on the channel's crystal in our DFT code (8 atoms): 26 s on 16 vCPUs (Intel Xeon).", "melt, quench and vibrations of the glass with PET-MAD, 6 runs (109 atoms): 1,376 to 2,894 s each on 4 vCPUs (AMD EPYC, Intel Xeon).", "r²SCAN relaxation of the glass in our DFT code, 6 runs (109 atoms): 301 to 935 s each on 16 vCPUs (Intel Xeon).", "levels of the glass in our DFT code, once with HSE06 and twice with dielectric-dependent PBE0, 6 runs (109 atoms): 356 to 609 s each on 16 vCPUs (AMD EPYC, Intel Xeon).", "melt and quench of the insulator on the channel with PET-MAD, 10 runs (217 atoms): 584 to 1,209 s each on 16 vCPUs (AMD EPYC, Intel Xeon).", "r²SCAN relaxation of the stack in our DFT code, 10 runs (217 atoms): 123 to 539 s each on 16 vCPUs (Intel Xeon)."]}